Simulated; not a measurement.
{"formula": "YMg5", "space_group": "P6/mmm", "property": "electric field gradients and quadrupole couplings", "method": {"name": "r²SCAN", "program": "dft", "known_error": "In our tests on 74 crystals, 83 quadrupole couplings of various elements lay typically 10% from the measured ones, and within 25% four times in five, though small ones can be far off."}, "notes": ["The gradients are for atoms at rest. Vzz is the tensor's principal value of largest size. A coupling is the size of eQVzz/h, for the isotope's tabulated quadrupole moment Q (Stone, IAEA, INDC(NDS)-0833, 2021). A site's number counts its element's sites in the structure's order."], "caution": "Some of these results are doubtful; see the notes after them.", "structure": {"cell": {"a": 5.952, "c": 4.893}, "sites": [["Y", "1a", 0, 0, 0], ["Mg", "2c", "1/3", "2/3", 0], ["Mg", "3g", 0.5, 0, 0.5]], "relaxed_in": "r²SCAN", "starting_structure": "a guess, made by putting other elements into another crystal's structure, and relaxing or resizing it with learned potentials"}, "values": {"sites": {"Y": {"Vzz_1e21_V_per_m2": 2.58, "asymmetry": 0.0}, "Mg1": {"Vzz_1e21_V_per_m2": -0.45, "asymmetry": 0.0, "Vzz_axis": "along c", "isotope": "25Mg", "quadrupole_coupling_size_MHz": 2.18, "highest_NQR_line_MHz": 0.655}, "Mg2": {"Vzz_1e21_V_per_m2": -0.51, "asymmetry": 0.56, "Vzz_axis": "at right angles to c", "isotope": "25Mg", "quadrupole_coupling_size_MHz": 2.44, "highest_NQR_line_MHz": 0.694}}}, "ground_state": {"method": "r²SCAN", "program": "dft", "energy_above_hull_meV_per_atom": 67, "magnetic_order": "none"}, "notes_on_the_results": {"notes": ["At Y, a coarser mesh of k-points may change the gradient by up to a quarter, or by 0.04 × 10²¹ V/m² where it is small.", "The remaining notes are on the crystal's structure and ground state.", "Another structure of this formula, one from Alexandria in space group Cmmm, lies 44 meV per atom below the crystal."]}, "run_times": {"this_property": ["r²SCAN single point with electric field gradients (6 atoms, 3,332 k-points): 8 s on 16 vCPUs (Intel Xeon).", "r²SCAN single point with electric field gradients (6 atoms, 1,573 k-points): 19 s on 4 vCPUs (Intel Xeon).", "Together these used 3.4 vCPU-minutes."]}}